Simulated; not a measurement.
{"formula": "Na2AgPbCl8", "space_group": "P-1", "property": "magnetic ground state among collinear orders", "method": {"name": "r²SCAN+rVV10", "program": "dft", "known_error": "On insulators without a U in our tests, it told rightly whether a magnet has a net moment or is an antiferromagnet in 124 of 135, missed measured ordered moments by 0.4 μB on average, and gave an order to 9 of 22 that really have none. Its competing phases and elements may have used any of our builds. Put on one zero, their energies agreed within 0.13 meV per atom in nine of ten, but about one magnetic run in fifty ended in another state."}, "notes": ["The moments are spins alone, and a site's is that within a sphere whose radius is about 0.4 of its atom's shortest bond.", "A label such as Cl1 counts that element's sites, in the structure's order.", "The values with spin–orbit coupling rest on a further run, with no atom moved and the spins started along c. All the others leave it out.", "Without a U, the gap in r²SCAN+rVV10 of a compound with moments on an open d shell can be several times too narrow."], "caution": "Some of these results are doubtful; see the notes after them.", "values": {"magnetic_order": "antiferromagnetic", "kind_of_order_is_decided_in_this_method": true, "net_moment_μB_per_formula_unit": 0.0, "site_moments_μB": {"Ag": [0.38, -0.38], "Cl1": [0.11, -0.11], "Cl4": [0.12, -0.12]}, "with_spin_orbit": {"sizes_of_spin_moments_μB": {"Ag": 0.38}}, "without_it_on_the_same_k_points": {"sizes_of_spin_moments_μB": {"Ag": 0.38}}, "list_of_orders": [{"order": "the ground state's order (spins opposed in all of the Ag–Ag pairs at 6.09 Å, none at 6.29 Å and all at 8.07 Å)", "energy_meV_per_magnetic_atom": -12.4}, {"order": "spins opposed in none of the Ag–Ag pairs at 6.09 Å, all at 6.29 Å and all at 8.07 Å", "energy_meV_per_magnetic_atom": -12.4}, {"order": "spins opposed in all of the Ag–Ag pairs at 6.09 Å, none at 6.29 Å and none at 8.07 Å", "energy_meV_per_magnetic_atom": -12.2}, {"order": "spins opposed in none of the Ag–Ag pairs at 6.09 Å, all at 6.29 Å and none at 8.07 Å", "energy_meV_per_magnetic_atom": -12.2}, {"order": "parallel spins", "energy_meV_per_magnetic_atom": 0}]}, "structure": {"cell": {"a": 6.087, "b": 6.292, "c": 8.072, "alpha": 86.21, "beta": 85.16, "gamma": 85.44}, "sites": [["Na", "2i", 0.4915, 0.4804, 0.7594], ["Ag", "1a", 0, 0, 0], ["Pb", "1b", 0, 0, 0.5], ["Cl", "2i", 0.2118, 0.1399, 0.7377], ["Cl", "2i", 0.2435, 0.6549, 0.5079], ["Cl", "2i", 0.2568, 0.1525, 0.2719], ["Cl", "2i", 0.2466, 0.6795, 1.0036]], "relaxed_in": "r²SCAN+rVV10", "starting_structure": "a calculated one from the Alexandria database"}, "ground_state": {"method": "r²SCAN+rVV10", "program": "dft", "energy_above_hull_meV_per_atom": 59}, "notes_on_the_results": {"notes": ["By their coarse meshes of k-points, the list's energies can be several meV off.", "Spins are opposed in all of the Ag–Ag pairs at 6.09 Å and in none at 6.29 Å. The spins form alternating (101) layers, 5.0 Å apart. With its spins parallel, the net moment is 1.00 μB per formula unit, which counts the spin outside the spheres too.", "This is the lowest state found from 13 collinear starts. The list's distances and energies, per Ag, are from rougher runs with fewer k-points, on the structure relaxed from parallel spins. With the full k-points, and relaxed only where that promised a gain, this state lies 12.5 meV per Ag below parallel spins. Relaxing this order promised next to no gain, so its structure is the one to which the parallel start relaxed. The list leaves out further states, from −0.3 up."]}}